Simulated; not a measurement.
{"formula": "Zr2IrIn", "space_group": "P4/mmm", "property": "plasma frequency and Fermi velocity", "method": {"name": "r²SCAN", "program": "The DFT code and BoltzTraP2 26.3.1", "known_error": "In our tests on 28 metals, its plasma frequencies missed the measured ones by 13% in the median and were mostly too high, most of all in the magnets Fe and FeSn, at 1.7 and 2.6 times the measured."}, "notes": ["BoltzTraP2 interpolated the bands from 144 irreducible k-points. The sums over the Fermi surface are at 300 K, without spin–orbit coupling. The plasma frequency is Drude's, unscreened. All electrons are taken to have one mean free path λ, which isn't calculated. Correlations that make electrons heavier are left out.", "These are the figures of the magnetic order that is given, and can change much with that order."], "caution": "The crystal's structure or ground state is in some doubt; see the notes after the results.", "values": {"plasma_frequency_eV": 3.5, "rms_fermi_velocity_1e5_m_per_s": 4.05, "resistivity_times_mean_free_path_1e-16_ohm_m2": 18.0, "lowest_plasma_frequency_eV": 2.31, "highest_plasma_frequency_eV": 3.97, "resistivity_times_mean_free_path_along_best_axis_1e-16_ohm_m2": 14.2, "resistivity_times_mean_free_path_along_worst_axis_1e-16_ohm_m2": 38.7}, "structure": {"cell": {"a": 3.073, "c": 8.418}, "sites": [["Zr", "2g", 0, 0, 0.2171], ["Ir", "1c", 0.5, 0.5, 0], ["In", "1d", 0.5, 0.5, 0.5]], "relaxed_in": "r²SCAN", "starting_structure": "a calculated one from the Alexandria database"}, "ground_state": {"method": "r²SCAN", "program": "dft", "energy_above_hull_meV_per_atom": 85, "magnetic_order": "antiferromagnetic"}, "notes_on_the_results": {"notes": ["The plasma frequency is 3.97 eV in the ab plane and 2.31 along c, with a root mean square of 3.50. On their own k-mesh, these sums have 0.57 states per eV and atom at the Fermi level.", "The resistivity times λ is 14.2 × 10⁻¹⁶ Ω m² in the ab plane and 38.7 along c, with a harmonic mean of 18.0.", "The remaining notes are on the crystal's structure and ground state.", "DFT often gives a metal weak moments that the real one lacks, so this one's may not be real."]}, "run_times": {"this_property": ["r²SCAN single point with band energies, 3 runs (8 atoms, 1,350 k-points, spin-polarised): from 28 s (bands at 63 k-points) to 50 s (bands at 320 k-points) on 16 vCPUs (Intel Xeon), summing to 1.8 min.", "BoltzTraP2, band interpolation and Boltzmann transport, 2 runs (8 atoms): 6 s (14 bands, 63 irreducible k-points) and 8 s (18 bands, 144 irreducible k-points) on 4 vCPUs (AMD EPYC).", "Together these used 29 vCPU-minutes."]}}